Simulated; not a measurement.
{"formula": "CrRu6Ir2", "space_group": "C2/m", "property": "relaxed structure and formation energy", "method": {"name": "r²SCAN", "program": "dft", "known_error": "On magnetic metals in our tests, it missed measured formation enthalpies by 0.08 eV per atom and volumes by 2% on average. Its competing phases and elements may have used any of our builds. Put on one zero, their energies agreed within 0.13 meV per atom in nine of ten, but about one magnetic run in fifty ended in another state."}, "notes": ["A learned potential took the relaxation's first steps, and DFT finished it. No distortion of lower symmetry was looked for, except any that an order of spins or orbitals brings, so the crystal may be unstable against one.", "The values with spin–orbit coupling rest on a further run, with no atom moved and the spins started along c. All the others leave it out.", "The hull is built from a list of measured and predicted phases of these elements, in the same method. Most of those were relaxed by a learned potential and then loosely by DFT, which in a few left the potential's cell as it was.", "In our tests the cohesive energies of 22 transition metals missed by 0.4 eV per atom on average, and a compound carries its elements' errors in proportion.", "The states at the Fermi level are averaged over about 0.1 eV.", "A label such as Ru1 counts that element's sites, in the structure's order.", "The formation energy is relative to antiferromagnetic bcc Cr, hcp Ru and fcc Ir.", "Our list of phases has no other structure of this formula, so none was compared.", "r²SCAN puts the magnetic metals Cr, Fe and Co too low in energy beside many of their compounds, so one that has been made can seem unstable, most of all where that element is among its competing phases. In our tests, the formation energies of CoSb, Co₂P, Zr₂Co, HfCo₂, FeGe, FeSi and Cr₃Si lay about 0.1 to 0.2 eV per atom above measured ones, but those of Pt's alloys with Cr or Fe (CrPt₃, FePt, FePt₃ and Fe₃Pt) lay about as far below.", "r²SCAN can give a metal moments that are too large, or that the real one lacks, and can choose the wrong order."], "values": {"formation_energy_eV_per_atom": -0.021, "energy_above_hull_meV_per_atom": 62, "cohesive_energy_eV_per_atom": 6.19, "band_gap_eV": 0.0, "states_at_fermi_level_per_eV_per_atom": 0.87, "unenhanced_sommerfeld_coefficient_mJ_per_K2_per_mol_of_atoms": 2.05, "density_g_per_cm3": 14.12, "volume_Å3_per_atom": 13.63, "magnetic_order": "antiferromagnetic", "kind_of_order_is_decided_in_this_method": true, "net_moment_μB_per_formula_unit": 0.0, "formation_energy_with_spin_orbit_eV_per_atom": -0.024, "band_gap_with_spin_orbit_eV": 0.0, "states_at_fermi_level_with_spin_orbit_per_eV_per_atom": 0.86, "dimensions_of_bonding": 3, "is_polar": false, "nearest_neighbours_Å": {"Ru–Ru": 2.61, "Cr–Ir": 2.65, "Cr–Ru": 2.65}, "neighbours": {"Cr": "4 Ir at 2.65 Å, 6 Ru (2 at 2.65 and 4 at 2.76 Å) and 2 Cr at 2.70 Å [cuboctahedron]", "Ru1": "1 Cr at 2.65 Å, 4 Ir (2 at 2.66 and 2 at 2.70 Å) and 7 Ru at 2.66 to 2.71 Å [anticuboctahedron]", "Ru2": "9 Ru at 2.64 to 2.71 Å and 3 Ir (1 at 2.66 and 2 at 2.72 Å) [anticuboctahedron]", "Ru3": "9 Ru at 2.61 to 2.70 Å, 1 Ir at 2.69 Å and 2 Cr at 2.76 Å [cuboctahedron]", "Ir": "2 Cr at 2.65 Å, 8 Ru at 2.66 to 2.72 Å and 2 Ir at 2.70 Å [anticuboctahedron]"}, "lowest_mixture_of_other_formulas": [{"formula": "Ru", "share_of_atoms": 0.667}, {"formula": "CrIr3", "space_group": "Pm-3m", "share_of_atoms": 0.222, "formation_energy_eV_per_atom": -0.249, "structure_is_from": "the Materials Project"}, {"formula": "CrIr", "space_group": "Pmma", "share_of_atoms": 0.111, "formation_energy_eV_per_atom": -0.249, "structure_is_by_analogy": true}], "energy_above_that_mixture_meV_per_atom": 62}, "structure": {"cell": {"a": 14.081, "b": 2.702, "c": 6.632, "beta": 103.51}, "sites": [["Cr", "2a", 0, 0, 0], ["Ru", "4i", 0.0739, 0, 0.6669], ["Ru", "4i", 0.2598, 0, 0.3355], ["Ru", "4i", 0.3293, 0, -0.0014], ["Ir", "4i", 0.4083, 0, 0.6672]], "relaxed_in": "r²SCAN", "before_relaxation": {"source": "a calculated one from the Alexandria database", "space_group": "C2/m", "cell": {"a": 14.087, "b": 2.716, "c": 6.696, "beta": 103.67}, "sites": [["Cr", "2a", 0, 0, 0], ["Ru", "4i", 0.0739, 0, 0.6671], ["Ru", "4i", 0.2598, 0, 0.3354], ["Ru", "4i", 0.3363, 0, 0.0004], ["Ir", "4i", 0.4089, 0, 0.671]]}}, "run_times": {"relaxation_and_ground_state": ["The learned potential PET-OMat, first guess at the structure, which DFT may not use (9 atoms): 11 s on 4 vCPUs (AMD EPYC).", "r²SCAN single point, 2 runs (9 atoms): 29 s (360 k-points, light settings) and 33 s (96 k-points, spin-polarised) on 4 vCPUs (Intel Xeon).", "r²SCAN single point, 17 runs (spin-polarised): from 9 s (9 atoms, 392 k-points, light settings) to 2.4 min (36 atoms, 100 k-points, light settings) on 16 vCPUs, summing to 8.3 min.", "r²SCAN relaxation, 3 runs (spin-polarised): from 33 s (9 atoms, 400 k-points, 6 steps) to 2.2 min (18 atoms, 378 k-points, 4 steps) on 16 vCPUs, summing to 3.5 min.", "r²SCAN single point with band energies, 2 runs (18 atoms, 378 k-points, bands at 233 k-points, spin-polarised): 1.8 to 2.9 min each on 16 vCPUs (Intel Xeon).", "r²SCAN single point with density of states (18 atoms, 84 k-points, 672-point k-mesh for the density of states, spin-polarised): 45 s on 16 vCPUs (Intel Xeon).", "r²SCAN+SOC single point with density of states (18 atoms, 84 k-points, 672-point k-mesh for the density of states): 3.7 min on 16 vCPUs (AMD EPYC).", "Together these used 5.7 vCPU-hours."]}}